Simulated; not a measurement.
{"formula": "YCoPdSi2", "space_group": "I-4m2", "property": "plasma frequency and Fermi velocity", "method": {"name": "r²SCAN", "program": "The DFT code and BoltzTraP2 26.3.1", "known_error": "In our tests on 28 metals, its plasma frequencies missed the measured ones by 13% in the median and were mostly too high, most of all in the magnets Fe and FeSn, at 1.7 and 2.6 times the measured."}, "notes": ["BoltzTraP2 interpolated the bands from 538 irreducible k-points. The sums over the Fermi surface are at 300 K, without spin–orbit coupling, averaged over magnetic domains. The plasma frequency is Drude's, unscreened. All electrons are taken to have one mean free path λ, which isn't calculated. Correlations that make electrons heavier are left out.", "These are the figures of the magnetic order that is given, and can change much with that order.", "The remaining notes are on the crystal's structure and ground state.", "r²SCAN puts the magnetic metals Cr, Fe and Co too low in energy beside many of their compounds, so one that has been made can seem unstable, most of all where that element is among its competing phases.", "r²SCAN can give a metal moments that are too large, or that the real one lacks, and can choose the wrong order."], "structure": {"cell": {"a": 4.032, "c": 9.833}, "sites": [["Y", "2a", 0, 0, 0], ["Co", "2c", 0, 0.5, 0.25], ["Pd", "2d", 0, 0.5, 0.75], ["Si", "4e", 0, 0, 0.3779]], "relaxed_in": "r²SCAN", "starting_structure": "a calculated one from the Open Quantum Materials Database"}, "values": {"plasma_frequency_eV": 3.62, "rms_fermi_velocity_1e5_m_per_s": 4.37, "resistivity_times_mean_free_path_1e-16_ohm_m2": 17.5, "lowest_plasma_frequency_eV": 2.98, "highest_plasma_frequency_eV": 4.63, "resistivity_times_mean_free_path_along_best_axis_1e-16_ohm_m2": 11.6, "resistivity_times_mean_free_path_along_worst_axis_1e-16_ohm_m2": 23.6}, "ground_state": {"method": "r²SCAN", "program": "dft", "energy_above_hull_meV_per_atom": 25, "magnetic_order": "antiferromagnetic"}, "notes_on_the_results": {"notes": ["The plasma frequency is 2.98 eV in the ab plane and 4.63 along c, with a root mean square of 3.62. On their own k-mesh, these sums have 0.42 states per eV and atom at the Fermi level.", "The resistivity times λ is 23.6 × 10⁻¹⁶ Ω m² in the ab plane and 11.6 along c, with a harmonic mean of 17.5."]}, "run_times": {"this_property": ["r²SCAN single point with band energies, 5 runs (10 atoms, 576 k-points, spin-polarised): from 30 s (bands at 84 k-points) to 53 s (bands at 320 k-points) on 16 vCPUs (AMD EPYC), summing to 3.7 min.", "BoltzTraP2, band interpolation and Boltzmann transport, 3 runs (10 atoms, 10 bands): from 7 s (84 irreducible k-points) to 9 s (538 irreducible k-points) on 4 vCPUs (AMD EPYC), summing to 23 s.", "Together these used 60 vCPU-minutes."]}}